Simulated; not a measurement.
{"formula": "U(PO4)Cl", "space_group": "Cmcm", "property": "band gap", "method": {"name": "HSE06, without phonons or spin–orbit coupling", "program": "dft", "known_error": "We have no test on such magnets, and in our tests on four magnetic dioxides of actinides HSE06 missed the measured gap by 0.3 eV on average."}, "notes": ["The least direct gap is taken within one spin.", "HSE06's band edges were sought on its k-mesh, at points where the ground state's bands lie at or near their edges, and where its own levels pointed to a narrower gap. So a place that symmetry doesn't fix is usually taken from those bands, and is only rough.", "Spin–orbit coupling, which is left out, splits a partly filled f shell, and may change this gap markedly.", "Coordinates of k are in the reciprocal axes of the conventional cell.", "The remaining notes are on the crystal's structure and ground state.", "The ground state's moments on uranium are the spins alone, without the orbital moments that spin–orbit coupling brings. The real moments on uranium, and their order, may be quite different, or they may vanish.", "An order of f orbitals can distort a crystal far more here than it really does.", "r²SCAN+U can choose the wrong magnetic order, or give one to a crystal that really has none."], "caution": "The crystal's structure or ground state is in some doubt; see the notes after the results.", "structure": {"cell": {"a": 5.257, "b": 11.809, "c": 7.02}, "sites": [["U", "4c", 0, 0.0933, 0.25], ["P", "4c", 0, 0.8127, 0.25], ["O", "8f", 0, 0.1046, 0.5775], ["O", "8g", 0.2381, 0.7402, 0.25], ["Cl", "4c", 0, 0.5059, 0.25]], "relaxed_in": "r²SCAN+U (U = 1 eV on uranium)", "starting_structure": "a calculated one from the Open Quantum Materials Database"}, "values": {"band_gap_eV": 3.11, "gap_type": "indirect, but nearly direct", "valence_top_at": "near k = (0.21, 0, 0.32)", "conduction_bottom_at": "Γ", "least_direct_gap_eV": 3.12, "least_direct_gap_at": "Γ", "band_gap_with_spin_orbit_eV": null, "sizes_of_the_largest_moments_within_atomic_spheres_μB": {"U": 1.68}}, "ground_state": {"method": "r²SCAN+U", "program": "dft", "energy_above_hull_meV_per_atom": 0, "band_gap_eV": 1.62, "band_gap_with_spin_orbit_eV": 1.44, "magnetic_order": "ferromagnetic", "kind_of_order_is_decided_in_this_method": false}, "notes_on_the_results": {"notes": ["Both edges belong to the majority spin.", "HSE06 with spin–orbit coupling isn't set up here for magnets. The change that the coupling makes in r²SCAN+U would leave a gap of 2.93 eV, but what it does to this partly filled shell there needn't hold in HSE06.", "The remaining notes are on the crystal's structure and ground state.", "The magnetic order is undecided, since the lowest states are too close to rank with confidence.", "The gap depends on the order: in r²SCAN+U and on the same k-points, another state, with opposed spins and no net moment, has a gap that is 0.14 eV wider.", "An order of the f orbitals strains the crystal by up to 1.1% and shifts atoms by up to 0.06 Å, which is averaged out in the structure that is given."]}, "run_times": {"this_property": ["HSE06 single point with band energies, 2 runs (14 atoms, 45 k-points, bands at 8 k-points, spin-polarised): 4.4 to 5.0 min each on 16 vCPUs (AMD EPYC).", "PBEsol+U single point, 3 runs (14 atoms, 12 k-points, spin-polarised): 9 to 93 s each on 4 vCPUs, summing to 2.1 min.", "PBEsol+U search for the lowest filling of the orbitals (14 atoms, 12 k-points, spin-polarised, light settings): 79 s on 4 vCPUs (AMD EPYC).", "Together these used 2.8 vCPU-hours."]}}